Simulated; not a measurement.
{"formula": "K3SmU2S6", "space_group": "C2/m", "property": "magnetic ground state among collinear orders", "method": {"name": "r²SCAN+rVV10", "program": "our DFT code", "known_error": "On compounds of Ce, Yb and the actinides in our tests, it told rightly whether a magnet has a net moment or is an antiferromagnet in 29 of 41, and gave moments to 30 of 43 that have no magnetic order. Its competing phases and elements may have used any of our builds. Put on one zero, their energies agreed within 0.13 meV per atom in nine of ten, but about one magnetic run in fifty ended in another state."}, "notes": ["The moments are spins alone, and a site's is that within a sphere whose radius is about 0.4 of its atom's shortest bond.", "The values with spin–orbit coupling rest on a further run, with no atom moved and the spins started along c. All the others leave it out. That run, and the one without it on the same k-points, are VASP's in r²SCAN, since our DFT code can't add it with our PAW files that hold 4f electrons in the core. VASP's hold them there too. A small change in an actinide's spin doesn't show that the coupling matters little.", "The polarisation is averaged over about 0.1 eV.", "Sm is calculated as trivalent, with its 4f electrons held in the core, so their moment and levels are left out. Its PAW file is pslibrary's, regenerated with an added f projector that was set by agreement with VASP.", "A partly filled 5f shell has several states in r²SCAN, and a calculation can end in one that is up to 0.1 eV per atom above the lowest, with another gap and another ranking of the magnetic orders.", "The moments on uranium are the spins alone, without the orbital moment, which opposes the spin and is usually as large or larger. The real moments on uranium, and their order, may be quite different, or they may vanish.", "The ground state's values with spin–orbit coupling are our DFT code's without it, plus the changes that VASP finds in r²SCAN, since our DFT code can't add it with our PAW files that hold 4f electrons in the core.", "r²SCAN+rVV10 can give a metal moments that are too large, or that the real one lacks, and can choose the wrong order."], "caution": "Some of these results are doubtful; see the notes after them.", "values": {"magnetic_order_without_4f_moments": "ferromagnetic", "kind_of_order_is_decided_in_this_method": false, "net_moment_without_4f_moments_μB_per_formula_unit": 6.0, "magnetisation_without_4f_moments_T": 0.22, "site_moments_without_4f_moments_μB": {"Sm": 0.06, "U": 2.55}, "spin_polarisation_at_fermi_level_percent_without_4f_moments": 100, "whole_band_gap_of_the_insulating_spin_eV": 3.08, "with_spin_orbit": {"sizes_of_spin_moments_without_4f_moments_μB": {"U": 2.38}, "net_spin_moment_without_4f_moments_μB_per_formula_unit": 5.75}, "without_it_on_the_same_k_points": {"sizes_of_spin_moments_without_4f_moments_μB": {"U": 2.51}, "net_spin_moment_without_4f_moments_μB_per_formula_unit": 6.0}, "list_of_orders": [{"order": "spins opposed in 1/3 of the U–U pairs at 4.13 Å and none at 7.65 Å", "energy_meV_per_magnetic_atom": -143}, {"order": "spins opposed in 1/3 of the U–U pairs at 4.13 Å and all at 7.65 Å", "energy_meV_per_magnetic_atom": -1.0}, {"order": "parallel spins", "energy_meV_per_magnetic_atom": 0}, {"order": "spins opposed in none of the U–U pairs at 4.13 Å and all at 7.65 Å", "energy_meV_per_magnetic_atom": 0.7}, {"order": "spins opposed in all of the U–U pairs at 4.13 Å and all at 7.65 Å", "energy_meV_per_magnetic_atom": 43}]}, "structure": {"cell": {"a": 7.153, "b": 12.384, "c": 7.656, "beta": 108.12}, "sites": [["K", "2a", 0, 0, 0], ["K", "4g", 0, 0.3338, 0], ["Sm", "2d", 0, 0.5, 0.5], ["U", "4h", 0, 0.1666, 0.5], ["S", "4i", 0.2369, 0, 0.7089], ["S", "8j", 0.2362, 0.3335, 0.7087]], "relaxed_in": "r²SCAN+rVV10", "starting_structure": "a calculated one from the Alexandria database"}, "ground_state": {"method": "r²SCAN+rVV10", "program": "our DFT code", "energy_above_hull_meV_per_atom": 1}, "notes_on_the_results": {"notes": ["By their coarse meshes of k-points, the list's energies can be several meV off.", "The magnetic order is undecided, since an order that lay near or below parallel spins in rougher runs has no final run on this structure. The values are for the lowest that has one.", "This is the lowest state found from 14 collinear starts. The list's distances and energies, per U, are from rougher runs with fewer k-points, on the structure to which parallel spins first relaxed. With the two compared states relaxed and with the full k-points, the best other state (spins opposed in 1/3 of the pairs at 4.13 Å and all at 7.65 Å) lies 12.1 meV per U higher. The list leaves out further states, from −1.1 up.", "Parallel spins gain 13.5 meV per U by a distortion that changes the crystal's symmetry, to which an opposed order led. Much of that gain may come from another filling of the f orbitals, and not from the atoms' moves.", "Another order, which lay 1.1 meV per U below parallel spins in the rougher runs, has no final run on this state's structure. So their lead may be smaller.", "The list's differences are far larger than the final runs', so its states probably have other fillings of the orbitals, and those differences aren't couplings of the spins.", "It is a half-metal, with its gap in the minority spin. r²SCAN puts the filled 5f levels of uranium too high and the empty ones too low, which can close a gap, and then makes its magnetic order and spin polarisation unreliable.", "The ground state's bands, in r²SCAN+rVV10, touch or overlap only slightly, and that functional can close a real gap.", "Spin–orbit coupling takes the ground state's density of states at the Fermi level from 0.06 to 0.00 per eV per atom."]}}